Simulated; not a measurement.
{"material": "amorphous SiO₂/largely crystalline HfO₂ with an oxide layer of 75% V and 25% Mg", "family": "dipole layers between amorphous silica and largely crystalline hafnia", "design": {"dopant": "Mg", "codopant": "V", "share": 75}, "added_cations_1e14_per_cm2": {"Mg": 1.81, "V": 5.44}, "method": "Learned potentials made this structure. NEP89 quenched the two films, and PET-MAD relaxed them, and then, with every mass set to 25 u, melted the middle of the stack at 5000 K, held it at 3200 K for 4.5 ps, cooled it to 1400 K in 9 ps and then to 100 K, and relaxed it. r²SCAN at 500 eV (PAW, Γ point, dipole correction) then relaxed it for up to 12 steps, towards 0.12 eV/Å. Atoms tagged 0 stayed where the potentials put them, and those tagged 2 moved as one body. The undoped stacks' and crystalline oxides' values were calculated beforehand in the DFT code, with the same PAW files. A threshold shift is the vacuum step of a blank, which is the same stack with a layer of HfO₂, less this stack's.", "check_against_measurements": "This method missed its check: for six elements, differences between mean shifts were 0.32 V off, where 0.25 was allowed and predicting no change gives 0.44. That supports a large change's direction, and not its size. The other quantities are unchecked. No measured shift was compared for V.", "limits": "There is no silicon channel, gate metal or fixed charge, and the layer was put at the interface by hand. The potentials have no explicit long-range electrostatics. PET-MAD's energies favour large dipoles more than r²SCAN's do, so it probably exaggerates differences between layers. The slab's free faces can set its gap. The melt's height is fixed by an assumed volume for each oxide, which the added thickness mostly repeats.", "note": "This is one small glass. Its step scatters from glass to glass by 0.6 to 1.2 V, depending on the layer, so only the mean of many is a prediction. A state's shares are as the DFT code divides it among the atoms, and another division would give other shares.", "zero_of_the_shifts": "The blank only adds HfO₂ to HfO₂, which should shift nothing, yet its vacuum step lies 0.26 ± 0.05 V from that of the stack with no layer, for an unknown cause. So the zero of these shifts is unsure by about that much, and those from the blank were mostly more negative than the measured ones. This layer's mean shift is negative from the blank and positive from the stack with no layer, so the calculation doesn't show which way it moves a threshold.", "threshold_shift_of_all_cells_V": {"mean": -0.154, "standard_error": 0.07, "cells": 122, "mean_from_the_stack_with_no_layer": 0.121}, "r2SCAN": {"vacuum_step_hafnia_less_silica_eV": -2.53, "slab_gap_eV": 1.365, "highest_filled_state_shares": {"O": 0.96, "Si": 0.04, "Hf": 0.0, "Mg": 0.0, "V": 0.0}, "lowest_empty_state_shares": {"O": 0.27, "Si": 0.0, "Hf": 0.04, "Mg": 0.0, "V": 0.7}, "threshold_shift_V": 0.941, "largest_force_left_eV_per_angstrom": 0.374, "dopants": {"Mg": {"effective_coordination_number": 4.16, "oxygen_bond_angstrom": 2.007, "share_of_its_oxygens_on_Si": 0.5, "share_of_its_oxygens_on_Hf": 0.38}, "V": {"effective_coordination_number": 3.79, "oxygen_bond_angstrom": 1.716, "share_of_its_oxygens_on_Si": 0.17, "share_of_its_oxygens_on_Hf": 0.7}}, "Si_O_Si_bridges": 44, "oxygens_on_one_Si": 9, "O_O_bonds": 0}, "structure_from_the_learned_potentials": {"cell_angstrom": [10.5, 10.5, 29.0], "elements": "O Si O O Si O O O O O O O Si Si O O Si Si O O Si O O O O O O Si Si O Si Si O Si Si Si O Si O O O Si Si O O O O O Si Si O O Si Si O O O O O O Si O O O O Si O O O O Si O O O O Hf O O Hf O O O O O O O Hf O O O O O O Hf O O O O Hf O O O Hf Hf O O Hf Hf O O O O O O O O Hf O Hf O Hf Hf O Hf O Hf O Hf O Hf Hf O Hf O O Hf O Hf Hf O O Hf O Hf O O O Mg O O O V O O V O V V O O O O O V Mg O O V O", "tags": "1110101000100111000001001001111110110001010111110001001000010100101100101222221122111122212121221122121111222111111212221222212121112121222112111111111111111111111111111", "positions_angstrom": [[3.17, 5.156, 10.545], [4.147, 5.035, 11.859], [0.366, 1.169, 9.811], [10.174, 3.996, 5.01], [7.708, 0.859, 11.104], [6.128, 1.006, 5.488], [5.652, 1.632, 9.968], [4.032, 7.667, 8.111], [0.287, 7.834, 7.326], [8.171, 8.088, 7.675], [2.606, 7.952, 12.597], [9.475, 1.37, 5.401], [5.433, 10.312, 6.382], [3.475, 4.041, 9.344], [9.843, 9.033, 9.641], [1.03, 9.671, 11.455], [9.619, 8.668, 8.075], [2.504, 10.096, 6.644], [2.319, 4.42, 5.388], [2.261, 8.677, 5.842], [0.765, 8.012, 5.781], [7.013, 6.884, 9.804], [1.303, 0.606, 6.271], [10.314, 9.224, 5.17], [0.258, 7.073, 11.707], [5.412, 8.695, 6.064], [7.575, 3.194, 5.312], [4.815, 7.249, 16.112], [2.702, 6.85, 13.766], [5.035, 3.842, 9.606], [6.916, 5.913, 11.123], [10.34, 10.314, 10.573], [10.32, 3.903, 9.498], [4.936, 7.294, 6.807], [5.957, 3.112, 10.862], [0.746, 2.72, 10.143], [6.409, 2.52, 7.614], [6.594, 1.3, 8.675], [6.242, 6.45, 7.254], [2.288, 2.936, 9.659], [8.523, 5.543, 8.234], [1.435, 8.072, 11.435], [10.264, 0.127, 6.055], [7.976, 1.0, 9.463], [0.426, 2.887, 11.759], [4.968, 4.414, 17.609], [5.402, 6.12, 11.806], [7.818, 6.458, 12.364], [9.132, 2.937, 5.718], [0.816, 5.0, 5.642], [6.099, 10.469, 7.865], [2.163, 7.839, 9.978], [6.217, 2.586, 5.989], [9.75, 4.507, 8.107], [3.294, 5.448, 13.182], [9.269, 3.171, 7.322], [0.504, 5.069, 7.24], [4.152, 6.164, 5.93], [0.719, 6.55, 5.078], [4.213, 9.396, 10.297], [3.755, 4.588, 6.161], [4.848, 3.566, 12.059], [2.544, 9.824, 8.236], [3.454, 4.271, 7.725], [7.107, 4.369, 10.754], [7.463, 6.754, 8.247], [7.126, 2.187, 11.791], [9.154, 0.304, 11.59], [3.888, 0.28, 6.241], [4.923, 3.544, 5.662], [3.26, 8.669, 9.16], [9.679, 10.195, 7.518], [3.228, 9.519, 18.4], [2.743, 2.416, 21.97], [0.017, 2.408, 22.165], [4.147, 7.658, 22.46], [2.775, 0.659, 23.921], [8.027, 0.66, 23.922], [2.978, 2.478, 19.787], [1.21, 0.949, 19.73], [0.011, 5.904, 22.169], [8.021, 4.159, 23.936], [1.335, 3.516, 19.432], [8.966, 0.852, 20.292], [4.325, 0.618, 12.886], [8.9, 4.522, 16.371], [9.394, 4.155, 22.461], [2.771, 4.156, 23.931], [0.336, 0.653, 23.98], [0.953, 7.364, 17.091], [2.734, 5.902, 21.973], [6.856, 6.413, 18.567], [7.984, 5.902, 21.975], [8.29, 5.758, 19.842], [7.994, 2.418, 21.975], [0.018, 9.403, 22.161], [1.62, 4.351, 16.361], [4.57, 7.462, 20.159], [1.485, 2.407, 23.553], [8.024, 7.656, 23.926], [1.274, 7.914, 19.736], [5.582, 7.662, 23.99], [8.672, 2.462, 16.267], [2.192, 9.788, 19.993], [1.488, 2.527, 14.255], [4.019, 4.151, 20.288], [4.147, 4.159, 22.46], [6.736, 2.41, 23.557], [5.263, 9.407, 22.168], [2.851, 0.478, 15.375], [9.117, 6.781, 15.112], [8.994, 7.642, 20.338], [6.622, 2.816, 16.339], [7.328, 8.966, 14.44], [5.573, 0.38, 15.366], [0.332, 7.656, 23.985], [8.342, 9.504, 19.771], [5.587, 0.659, 23.983], [9.399, 7.654, 22.457], [5.58, 4.159, 23.989], [4.944, 8.706, 18.582], [4.153, 0.661, 22.456], [2.772, 7.656, 23.928], [6.731, 5.908, 23.56], [5.268, 2.411, 22.168], [7.888, 6.359, 16.55], [5.26, 5.91, 22.174], [7.268, 2.583, 19.944], [2.741, 9.406, 21.972], [5.025, 5.623, 19.307], [0.31, 5.711, 15.844], [5.152, 8.593, 12.824], [1.484, 9.403, 23.553], [6.533, 9.753, 19.195], [7.993, 9.406, 21.973], [10.339, 2.337, 19.178], [0.33, 4.154, 23.987], [9.404, 0.655, 22.455], [6.734, 9.408, 23.555], [3.761, 0.634, 20.411], [6.638, 4.46, 20.059], [1.48, 5.903, 23.557], [8.068, 0.467, 16.234], [2.016, 2.454, 16.243], [3.314, 2.218, 17.808], [6.678, 10.106, 11.456], [5.355, 8.748, 16.543], [9.659, 6.476, 13.09], [9.898, 9.28, 18.44], [6.125, 6.473, 15.481], [4.133, 2.649, 15.488], [0.102, 3.054, 13.47], [0.14, 2.078, 17.143], [9.187, 3.949, 20.28], [5.159, 2.824, 17.182], [5.698, 2.142, 18.757], [0.126, 7.716, 18.489], [5.012, 9.855, 11.822], [10.36, 4.674, 13.911], [1.263, 6.688, 14.444], [8.396, 2.496, 18.356], [4.355, 6.831, 17.635], [3.708, 7.308, 14.979], [7.1, 9.593, 15.921], [6.486, 7.308, 13.509], [9.491, 6.264, 18.203], [7.831, 8.395, 16.961], [4.233, 1.035, 14.658], [9.323, 2.286, 14.344]]}, "structure_after_r2SCAN": {"cell_angstrom": [10.5, 10.5, 29.0], "elements": "O Si O O Si O O O O O O O Si Si O O Si Si O O Si O O O O O O Si Si O Si Si O Si Si Si O Si O O O Si Si O O O O O Si Si O O Si Si O O O O O O Si O O O O Si O O O O Si O O O O Hf O O Hf O O O O O O O Hf O O O O O O Hf O O O O Hf O O O Hf Hf O O Hf Hf O O O O O O O O Hf O Hf O Hf Hf O Hf O Hf O Hf O Hf Hf O Hf O O Hf O Hf Hf O O Hf O Hf O O O Mg O O O V O O V O V V O O O O O V Mg O O V O", "tags": "1110101000100111000001001001111110110001010111110001001000010100101100101222221122111122212121221122121111222111111212221222212121112121222112111111111111111111111111111", "positions_angstrom": [[3.172, 5.07, 10.551], [4.183, 4.946, 11.832], [0.424, 1.095, 9.658], [10.174, 3.996, 5.01], [7.802, 0.854, 11.053], [6.128, 1.006, 5.488], [5.652, 1.577, 9.979], [4.032, 7.667, 8.111], [0.287, 7.834, 7.326], [8.171, 8.088, 7.675], [2.628, 7.919, 12.596], [9.475, 1.37, 5.401], [5.433, 10.312, 6.382], [3.501, 3.999, 9.317], [9.859, 9.003, 9.645], [1.094, 9.672, 11.421], [9.619, 8.668, 8.075], [2.504, 10.096, 6.644], [2.319, 4.42, 5.388], [2.261, 8.677, 5.842], [0.765, 8.012, 5.781], [7.016, 6.852, 9.804], [1.303, 0.606, 6.271], [10.314, 9.224, 5.17], [0.284, 7.079, 11.711], [5.412, 8.695, 6.064], [7.575, 3.194, 5.312], [4.853, 7.034, 16.07], [2.776, 6.797, 13.734], [5.054, 3.798, 9.613], [6.958, 5.823, 11.07], [10.411, 10.293, 10.512], [10.363, 3.874, 9.461], [4.936, 7.294, 6.807], [5.983, 3.043, 10.858], [0.794, 2.642, 9.974], [6.409, 2.52, 7.614], [6.594, 1.3, 8.675], [6.242, 6.45, 7.254], [2.342, 2.859, 9.575], [8.523, 5.543, 8.234], [1.466, 8.065, 11.431], [10.264, 0.127, 6.055], [8.012, 1.073, 9.424], [0.463, 2.776, 11.58], [4.88, 3.982, 17.249], [5.446, 6.019, 11.763], [7.842, 6.345, 12.329], [9.132, 2.937, 5.718], [0.816, 5.0, 5.642], [6.099, 10.469, 7.865], [2.191, 7.818, 9.981], [6.217, 2.586, 5.989], [9.75, 4.507, 8.107], [3.386, 5.402, 13.166], [9.269, 3.171, 7.322], [0.504, 5.069, 7.24], [4.152, 6.164, 5.93], [0.719, 6.55, 5.078], [4.289, 9.358, 10.194], [3.755, 4.588, 6.161], [4.889, 3.49, 12.059], [2.544, 9.824, 8.236], [3.454, 4.271, 7.725], [7.153, 4.281, 10.703], [7.463, 6.754, 8.247], [7.152, 2.12, 11.793], [9.262, 0.351, 11.533], [3.888, 0.28, 6.241], [4.923, 3.544, 5.662], [3.249, 8.654, 9.124], [9.679, 10.195, 7.518], [2.882, 8.843, 18.089], [2.731, 1.813, 21.511], [0.005, 1.805, 21.706], [4.135, 7.054, 22.001], [2.763, 0.056, 23.462], [8.015, 0.056, 23.462], [2.989, 1.866, 19.331], [1.232, 0.533, 19.443], [-0.001, 5.301, 21.71], [8.009, 3.555, 23.477], [1.41, 2.985, 18.912], [8.971, 0.27, 19.769], [4.434, 0.517, 12.673], [8.755, 4.224, 16.012], [9.382, 3.552, 22.001], [2.759, 3.553, 23.472], [0.324, 0.05, 23.521], [1.169, 6.767, 17.066], [2.722, 5.299, 21.514], [6.877, 5.843, 18.234], [7.972, 5.299, 21.516], [8.306, 5.121, 19.436], [7.982, 1.815, 21.516], [0.005, 8.799, 21.702], [1.596, 3.922, 16.1], [4.601, 6.991, 19.891], [1.472, 1.804, 23.094], [8.012, 7.052, 23.467], [1.337, 7.023, 19.692], [5.57, 7.059, 23.531], [8.627, 2.213, 15.904], [1.826, 9.165, 19.621], [1.512, 2.247, 13.951], [4.035, 3.559, 19.859], [4.135, 3.556, 22.001], [6.724, 1.807, 23.098], [5.251, 8.804, 21.709], [2.795, 0.101, 15.004], [9.243, 6.605, 15.025], [9.004, 7.073, 19.86], [6.582, 2.461, 15.925], [7.336, 8.585, 14.542], [5.552, -0.007, 15.278], [0.32, 7.053, 23.526], [8.331, 8.922, 19.15], [5.575, 0.056, 23.524], [9.387, 7.05, 21.998], [5.568, 3.555, 23.53], [4.746, 8.567, 18.638], [4.141, 0.057, 21.997], [2.76, 7.052, 23.468], [6.719, 5.304, 23.101], [5.256, 1.808, 21.708], [7.944, 6.092, 16.344], [5.248, 5.307, 21.715], [7.178, 1.891, 19.481], [2.729, 8.803, 21.513], [5.028, 5.132, 18.971], [0.377, 5.389, 15.681], [5.265, 8.508, 12.654], [1.471, 8.8, 23.093], [6.471, 9.553, 19.097], [7.981, 8.803, 21.514], [10.339, 1.868, 18.806], [0.317, 3.551, 23.527], [9.392, 0.052, 21.996], [6.722, 8.804, 23.095], [3.804, -0.117, 19.879], [6.669, 3.819, 19.653], [1.468, 5.299, 23.098], [8.059, 0.172, 16.055], [1.925, 2.027, 15.923], [3.315, 1.657, 17.361], [6.842, 10.025, 11.318], [5.446, 8.466, 16.685], [9.68, 6.359, 13.011], [10.456, 8.792, 18.499], [6.144, 6.274, 15.372], [4.102, 2.289, 15.112], [0.125, 2.87, 13.246], [0.064, 1.649, 16.755], [9.308, 3.414, 19.891], [5.116, 2.414, 16.752], [5.623, 1.619, 18.281], [0.259, 7.046, 18.42], [5.17, 9.767, 11.642], [10.421, 4.496, 13.719], [1.386, 6.504, 14.453], [8.364, 2.124, 17.98], [4.336, 6.481, 17.493], [3.841, 7.332, 14.872], [7.06, 9.342, 15.938], [6.378, 7.078, 13.412], [9.575, 5.69, 17.85], [7.98, 8.212, 17.191], [4.244, 0.653, 14.432], [9.318, 2.053, 14.02]]}, "run_times": ["melt and quench of 2 cells with the learned potential PET-MAD, 64 runs (169 atoms): 4,422 to 5,879 s each on 4 vCPUs (AMD EPYC).", "r²SCAN relaxation, 128 runs (169 atoms): 109 to 1,428 s each on 16 vCPUs (AMD EPYC, Intel Xeon).", "HSE06 single point, 4 runs (169 atoms): 686 to 1,022 s each on 16 vCPUs (AMD EPYC)."]}